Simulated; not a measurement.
{"formula": "Rb3CeAc2Se6", "space_group": "C2/m", "property": "magnetic ordering temperature, exchange couplings and magnons", "method": {"name": "r²SCAN+rVV10 fit to collinear orders' energies, with a classical Monte Carlo", "program": "The DFT code and UppASD 6.0.2", "known_error": "Our tests had too few crystals with such spins to give its error."}, "notes": ["These values belong to the calculated collinear order, which may well not be the real one, and another order would have others.", "The couplings are from the energies of collinear orders, with the relaxed crystal held. 10 runs were made, in cells of up to 24 atoms. The k-meshes have 12 to 18 points.", "The Curie–Weiss temperature is much rougher than an ordering temperature, and can have the wrong sign where couplings compete.", "With the same couplings, quantum spins S would have mean-field and Curie–Weiss temperatures (S + 1)/S times as large as these classical ones.", "The remaining notes are on the crystal's structure and ground state.", "r²SCAN leaves the 4f electron of trivalent Ce at the Fermi level, which can make an insulator a metal. A partly filled 4f shell has several states in r²SCAN, and a calculation can end in one that is up to 0.1 eV per atom above the lowest.", "r²SCAN+rVV10 can choose the wrong magnetic order, or give one to a crystal that really has none."], "caution": "Some of these results are doubtful; see the notes after them.", "structure": {"cell": {"a": 7.825, "b": 13.555, "c": 8.316, "beta": 108.32}, "sites": [["Rb", "2a", 0, 0, 0], ["Rb", "4g", 0, 0.3321, 0], ["Ce", "2d", 0, 0.5, 0.5], ["Ac", "4h", 0, 0.1666, 0.5], ["Se", "4i", 0.2461, 0, 0.7082], ["Se", "8j", 0.2313, 0.3382, 0.7083]], "relaxed_in": "r²SCAN+rVV10", "starting_structure": "a calculated one from the Alexandria database"}, "values": {"curie_temperature_K": null}, "ground_state": {"method": "r²SCAN+rVV10", "program": "dft", "energy_above_hull_meV_per_atom": 3, "magnetic_order": "ferromagnetic", "kind_of_order_is_decided_in_this_method": false}, "notes_on_the_results": {"notes": ["Because of the f moments of Ce, none of the figures below is given as a value.", "They are fitted to E = −Σ J e·e over pairs of unit vectors, so a positive J favours parallel spins. There are 3 couplings, out to 8.3 Å, which take in those of longer bonds. Of the couplings, 1 is too small to tell from none, and taken as none. The fit misses the energies by 0.00 meV per spin, where those energies span 0.10 meV per spin. The spins are Ce 1.0 μB, by the orders' net moments. Spin–orbit coupling is left out, and the functional describes the f moments of Ce badly, so what follows may be far from the truth.", "The chief couplings in meV, each with the first atom's number of such neighbours: Ce–Ce +0.02 (6 at 7.83 Å).", "All of one atom's couplings add up to: Ce +0.14 meV.", "In the model this order is stable against every small turn, so no spiral, canting or other order lies lower.", "In a classical Monte Carlo (UppASD) it orders at 0.25 K, against 0.53 K in mean field. In one direction its order has next to no stiffness, since its layers or chains are hardly coupled or since couplings cancel, and a lone layer or chain of such spins never quite orders. So the Monte Carlo's figure is only an estimate: the temperature at which the order spreads across the finite sample that was simulated, or across one of its layers. Whether and where the real crystal orders would depend on its anisotropy and on quantum fluctuations, which are left out. The Curie–Weiss temperature is +0.53 K for these classical spins.", "Magnons, by UppASD's linear spin-wave theory without anisotropy: their band is 0.41 meV wide, and some spins twist almost freely, at least in one direction, so no stiffness is given for the long waves.", "The remaining notes are on the crystal's structure and ground state.", "The magnetic order is undecided, since the lowest states are too close to rank with confidence. The spins lie 7.8 Å or more apart and hardly couple, so they would be paramagnetic at all but the lowest temperatures.", "Beside the open 4f shell of trivalent Ce, the gap in r²SCAN+rVV10 usually opens at the 4f levels, and one of this size was typically a third of HSE06's in our tests."]}, "run_times": {"this_property": ["r²SCAN+rVV10 single point, 10 runs (24 atoms, spin-polarised): from 39 s (12 k-points) to 2.2 min (18 k-points) on 16 vCPUs (Intel Xeon), summing to 13 min.", "UppASD, classical Heisenberg Monte Carlo temperature scan with the model's ground state and spin waves (1 spin and 3 couplings per cell, supercells of some thousands of spins): 24 s on 16 vCPUs (AMD EPYC).", "Together these used 3.5 vCPU-hours."]}}